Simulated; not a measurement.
{"formula": "Na2HgO2", "space_group": "I4/mmm", "property": "elastic stiffness", "method": {"name": "r²SCAN, from the stresses under strains of about 1% with the atoms relaxed, at 0 K", "program": "dft", "known_error": "In our tests of r²SCAN on semiconductors and insulators without moments, the bulk modulus was typically 6% from the measured one (167 crystals), and the shear modulus 4%, mostly too high (57)."}, "notes": ["The constants are the independent ones, in Voigt's notation, with x along a and y in the plane of a and b.", "The first three moduli are a polycrystal's, as Hill's means of Reuss's and Voigt's bounds, and they give the sound speeds and the Debye temperature. The hydrostatic bulk modulus is a single crystal's, in the limit of zero pressure. The minimum conductivity is Cahill's estimate of what vibrations alone would carry in the same solid fully disordered, at high temperature, and isn't the crystal's.", "An elastically stable crystal can still have unstable vibrations.", "The values leave out spin–orbit coupling.", "The remaining notes are on the crystal's structure and ground state.", "The gap in r²SCAN is typically 20 to 30% too narrow, by our tests."], "caution": "Some of these results are doubtful; see the notes after them.", "values": {"bulk_modulus_GPa": 50.9, "shear_modulus_GPa": 24.7, "young_modulus_GPa": 63.9, "poisson_ratio": 0.29, "elastically_stable": true, "elastic_constants_GPa": {"C11": 83.4, "C12": 19.2, "C13": 23.8, "C33": 190, "C44": 12.8, "C66": 24.1}, "density_g_per_cm3": 6.06, "hydrostatic_bulk_modulus_GPa": 47.4, "bulk_modulus_bounds_GPa": [47.4, 54.5], "shear_modulus_bounds_GPa": [20.2, 29.3], "universal_anisotropy_index": 2.4, "bulk_over_shear_modulus": 2.06, "young_moduli_along_x_y_z_GPa": [77.1, 77.1, 179], "linear_compressibilities_along_x_y_z_per_TPa": [9.05, 9.05, 3.0], "longitudinal_sound_speed_km_per_s": 3.72, "transverse_sound_speed_km_per_s": 2.02, "mean_sound_speed_km_per_s": 2.25, "debye_temperature_K": 270, "minimum_lattice_thermal_conductivity_W_per_m_K": 0.7}, "structure": {"cell": {"a": 3.388, "c": 13.296}, "sites": [["Na", "4e", 0, 0, 0.3229], ["Hg", "2a", 0, 0, 0], ["O", "4e", 0, 0, 0.1487]], "relaxed_in": "r²SCAN", "starting_structure": "a measured one from the Crystallography Open Database"}, "ground_state": {"method": "r²SCAN", "program": "dft", "energy_above_hull_meV_per_atom": 0, "magnetic_order": "none"}, "notes_on_the_results": {"notes": ["The crystal is so anisotropic that its polycrystal's shear modulus, and what follows from that, is only a rough guide.", "The remaining notes are on the crystal's structure and ground state.", "Learned potentials relaxed some other structures of this formula and put them higher, and DFT didn't calculate them, so one may still be lower."]}, "run_times": {"this_property": ["r²SCAN relaxation in a fixed cell for the elastic constants, 5 runs (5 atoms, 243 k-points): from 8 s (1 step) to 10 s (4 steps) on 4 vCPUs (AMD EPYC), summing to 48 s."]}}